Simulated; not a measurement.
{"formula": "Au4ZnGa", "space_group": "Cmc2_1", "property": "plasma frequency and Fermi velocity", "method": {"name": "r²SCAN", "program": "The DFT code and BoltzTraP2 26.3.1", "known_error": "In our tests on 28 metals, its plasma frequencies missed the measured ones by 13% in the median and were mostly too high, most of all in the magnets Fe and FeSn, at 1.7 and 2.6 times the measured."}, "notes": ["BoltzTraP2 interpolated the bands from 465 irreducible k-points. The sums over the Fermi surface are at 300 K, without spin–orbit coupling. The plasma frequency is Drude's, unscreened. All electrons are taken to have one mean free path λ, which isn't calculated. Correlations that make electrons heavier are left out."], "values": {"plasma_frequency_eV": 5.44, "rms_fermi_velocity_1e5_m_per_s": 9.02, "resistivity_times_mean_free_path_1e-16_ohm_m2": 16.0, "lowest_plasma_frequency_eV": 5.1, "highest_plasma_frequency_eV": 5.81, "resistivity_times_mean_free_path_along_best_axis_1e-16_ohm_m2": 14.4, "resistivity_times_mean_free_path_along_worst_axis_1e-16_ohm_m2": 18.3}, "structure": {"cell": {"a": 3.232, "b": 18.26, "c": 7.089}, "sites": [["Au", "4a", 0, 0.0418, 0], ["Au", "4a", 0, 0.3065, 0.0961], ["Au", "4a", 0, 0.323, 0.4938], ["Au", "4a", 0, 0.4241, 0.8293], ["Zn", "4a", 0, 0.1911, 0.3003], ["Ga", "4a", 0, 0.438, 0.2073]], "relaxed_in": "r²SCAN", "starting_structure": "a calculated one from the Alexandria database"}, "ground_state": {"method": "r²SCAN", "program": "dft", "energy_above_hull_meV_per_atom": 34, "magnetic_order": "none"}, "notes_on_the_results": {"notes": ["The plasma frequency is 5.81 eV along c, 5.37 along a and 5.10 along b, with a root mean square of 5.44. On their own k-mesh, these sums have 0.24 states per eV and atom at the Fermi level.", "The resistivity times λ is 14.4 × 10⁻¹⁶ Ω m² along c, 15.8 along a and 18.3 along b, with a harmonic mean of 16.0."]}, "run_times": {"this_property": ["r²SCAN single point with band energies, 5 runs (12 atoms, 240 k-points): from 13 s (bands at 80 k-points) to 42 s (bands at 465 k-points) on 16 vCPUs (AMD EPYC), summing to 2.4 min.", "BoltzTraP2, band interpolation and Boltzmann transport, 3 runs (12 atoms, 5 bands): from 10 s (80 irreducible k-points) to 15 s (465 irreducible k-points) on 4 vCPUs, summing to 35 s.", "Together these used 41 vCPU-minutes."]}}